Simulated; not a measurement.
{"subject": "Segregation of Ni to the coincidence interface of Cu(001) with TiN(001)", "series": ["Guests at the coincidence interface of Cu(001) with TiN(001), in which the guest changes", "Ni at the interfaces of Cu (fcc), in which the other material or the faces that meet changes"], "method": "Plane-wave PAW r²SCAN, at a cutoff of 510 eV, with no spin–orbit coupling, zero-point energy or entropy. The periodic cell has 177 sites and one guest for every 0.83 nm² of the interface, 9.1 Å from its images. Its size is fixed, and its second interface, whose atoms are held, is 15.0 Å away across the Cu. The learned potential PET-MAD proposed forms at the interface from 29 starts. r²SCAN relaxed 8 of those forms, mostly the likeliest to be lowest. The perfect crystal, in a cell of 108 sites, was searched likewise. The starts had the guest both on sites and in holes, and an atom that it replaces goes to the perfect crystal. A guest beside a vacancy wasn't tried, and a large one may lie lower there. Nor was it tried on the sites of the TiN or inside that, where it may lie lower. Relaxations ran to 0.015 eV/Å, looser than the program's default, on 5 k-points with a Gaussian smearing of 0.25 eV. Each energy is a single point on 30 k-points, at a smearing of 0.15 eV, with a search for lower electronic states, extrapolated to no smearing. In those the program solves a few k-points and interpolates to the rest, which isn't its default, and the search's trials take a coarser mesh. The other cells' meshes are about as dense. The other methods are such single points on r²SCAN's lowest structures, scaled to their own volume of Cu: PBEsol (480 eV, lengths × 0.9964) and RPBE (480 eV, lengths × 1.0269). Neighbours are an element's atoms up to 1.25 times as far as its nearest. A segregation energy is a form's energy less that of the guest's lowest form in the perfect crystal, so a negative one means that the interface binds it. Whether the guest would dissolve or precipitate isn't tested.", "known_errors": "In our tests on 6 cases at interfaces, twice the area moved the lowest segregation energy by 0.04 eV on average (8% of the mean size, and at most 0.11 eV), and the change in the work of separation by 0.07 eV on average (8% of the mean size, and at most 0.18 eV). Harder searches on other potentials found a form over 0.05 eV lower, in the bulk or at the interface, in none of 20 random cases, and on the faces in 4 of 20. None of those tests had a compound wire or SiO2. ", "lab_check": "Too few measurements could be compared to pass or fail our segregation energies at interfaces. Against the only one, a loosely measured enthalpy at Al's interface with Al₂O₃, r²SCAN bound the guest too weakly, by 57% of the measured size.", "clean_interface": {"method": "r²SCAN", "surface_cells_of_wire_and_partner": [13, 9], "angle_between_their_shortest_lattice_vectors_deg": 33.7, "wire_strain_percent": 0, "partner_principal_strains_percent": [1.5, 1.5], "wire_thickness_A": 15.0, "partner_thickness_A": 8.6, "wire_atoms_in_a_full_layer": 13, "wire_atoms_added_at_the_interface": 1, "wires_outer_layers": [{"atoms": 14, "spacing_from_the_partners_first_layer_A": 2.32}], "pairs_across_the_interface": {"Cu-N": {"shortest_A": 1.99, "within_2.44_A": {"pairs_per_nm2": 7.2, "mean_A": 2.01}}, "Cu-Ti": {"shortest_A": 2.67, "within_3.5_A": {"pairs_per_nm2": 45.7, "mean_A": 2.96}}}, "work_of_separation_J_m2": 1.44, "parted_face": "The faces keep the interface's own arrangement or number of atoms, so they aren't both perfect.", "work_of_adhesion_against_a_perfect_face_J_m2": 1.32, "work_of_parting_one_layer_within_the_wire_J_m2": 2.85, "found_by": "learned potentials' searches over translations and the number of the wire's atoms, with the lowest forms relaxed in r²SCAN. The orientation and termination were chosen, and the interface was kept sharp."}, "in_the_perfect_crystal": [{"form": "in place of Cu", "r²SCAN": {"site_without_the_guest": {"neighbours": "12 Cu at a mean 2.53 Å", "Voronoi_volume_A3": 11.4}, "guest_to_neighbours_A": {"Cu": [2.51, 2.51, 2.51, 2.52, 2.52, 2.52, 2.52, 2.52, 2.52, 2.52, 2.52, 2.52]}, "guest_Voronoi_volume_A3": 11.3, "largest_move_of_the_host_A": 0.02, "guest_Bader_charge_e": -0.08, "guest_Hirshfeld_moment_muB": 0.0}, "PBEsol": {"guest_Hirshfeld_moment_muB": 0.0}, "RPBE": {"guest_Hirshfeld_moment_muB": 0.0}}], "at_the_interface": [{"form": "in place of Cu, 0.8 Å from the plane", "such_places_per_nm2": 2.41, "r²SCAN": {"site_without_the_guest": {"neighbours": "1 N at a mean 1.99 Å, 7 Cu at a mean 2.53 Å and 4 Ti at a mean 2.93 Å", "Voronoi_volume_A3": 12.0}, "guest_to_neighbours_A": {"N": [1.87], "Cu": [2.38, 2.45, 2.46, 2.48, 2.55, 2.74, 2.78]}, "guest_Voronoi_volume_A3": 11.6, "largest_move_of_the_host_A": 0.08, "guest_Bader_charge_e": -0.1, "guest_Hirshfeld_moment_muB": 0.0, "segregation_energy_eV": -0.37}, "PBEsol": {"guest_Hirshfeld_moment_muB": 0.0}, "RPBE": {"guest_Hirshfeld_moment_muB": 0.0}}, {"form": "in place of Cu, 0.8 Å from the plane", "such_places_per_nm2": 2.41, "r²SCAN": {"site_without_the_guest": {"neighbours": "1 N at a mean 2.00 Å and 7 Cu at a mean 2.61 Å", "Voronoi_volume_A3": 12.7}, "guest_to_neighbours_A": {"N": [1.87], "Cu": [2.4, 2.46, 2.48, 2.51, 2.66, 2.86]}, "guest_Voronoi_volume_A3": 12.4, "largest_move_of_the_host_A": 0.06, "guest_Bader_charge_e": -0.02, "guest_Hirshfeld_moment_muB": 0.0, "segregation_energy_eV": -0.35}}, {"form": "in place of Cu, 0.9 Å from the plane", "such_places_per_nm2": 2.41, "r²SCAN": {"site_without_the_guest": {"neighbours": "1 N at a mean 2.05 Å, 9 Cu at a mean 2.69 Å and 4 Ti at a mean 2.98 Å", "Voronoi_volume_A3": 12.8}, "guest_to_neighbours_A": {"N": [1.89], "Cu": [2.4, 2.51, 2.56, 2.59, 2.72, 2.86, 2.9, 2.91]}, "guest_Voronoi_volume_A3": 12.5, "largest_move_of_the_host_A": 0.05, "guest_Bader_charge_e": 0.0, "guest_Hirshfeld_moment_muB": 0.0, "segregation_energy_eV": -0.31}}, {"form": "in place of Cu, 1.3 Å from the plane", "such_places_per_nm2": 2.41, "r²SCAN": {"site_without_the_guest": {"neighbours": "8 Cu at a mean 2.52 Å, 1 N at a mean 2.57 Å and 3 Ti at a mean 3.12 Å", "Voronoi_volume_A3": 12.7}, "guest_off_that_site_A": 0.57, "guest_to_neighbours_A": {"N": [1.95], "Cu": [2.38, 2.44, 2.59, 2.6, 2.72, 2.84, 2.89], "Ti": [2.54, 2.84, 3.01]}, "guest_Voronoi_volume_A3": 12.5, "largest_move_of_the_host_A": 0.2, "guest_Bader_charge_e": -0.02, "guest_Hirshfeld_moment_muB": 0.0, "segregation_energy_eV": -0.13}}, {"form": "in place of Cu, 3.2 Å from the plane", "such_places_per_nm2": 2.41, "r²SCAN": {"site_without_the_guest": {"neighbours": "11 Cu at a mean 2.50 Å", "Voronoi_volume_A3": 11.5}, "guest_to_neighbours_A": {"Cu": [2.34, 2.45, 2.46, 2.47, 2.49, 2.5, 2.53, 2.53, 2.53, 2.54, 2.57]}, "guest_Voronoi_volume_A3": 11.3, "largest_move_of_the_host_A": 0.03, "guest_Bader_charge_e": -0.08, "guest_Hirshfeld_moment_muB": 0.0, "segregation_energy_eV": 0.02}}, {"form": "in place of Cu, 3.0 Å from the plane", "such_places_per_nm2": 2.41, "r²SCAN": {"site_without_the_guest": {"neighbours": "12 Cu at a mean 2.55 Å", "Voronoi_volume_A3": 11.7}, "guest_to_neighbours_A": {"Cu": [2.47, 2.49, 2.49, 2.5, 2.51, 2.52, 2.52, 2.53, 2.53, 2.55, 2.59, 2.6]}, "guest_Voronoi_volume_A3": 11.4, "largest_move_of_the_host_A": 0.08, "guest_Bader_charge_e": -0.08, "guest_Hirshfeld_moment_muB": 0.0, "segregation_energy_eV": 0.07}}, {"form": "in place of Cu, 2.6 Å from the plane (the roomiest site)", "such_places_per_nm2": 2.41, "r²SCAN": {"site_without_the_guest": {"neighbours": "13 Cu at a mean 2.70 Å", "Voronoi_volume_A3": 13.3}, "guest_to_neighbours_A": {"Cu": [2.46, 2.46, 2.48, 2.57, 2.59, 2.62, 2.69, 2.7, 2.76, 2.8, 2.8, 2.88, 2.94]}, "guest_Voronoi_volume_A3": 13.1, "largest_move_of_the_host_A": 0.05, "guest_Bader_charge_e": 0.02, "guest_Hirshfeld_moment_muB": 0.0, "segregation_energy_eV": 0.1}}, {"form": "in place of Cu, 3.1 Å from the plane (the tightest site)", "such_places_per_nm2": 2.41, "r²SCAN": {"site_without_the_guest": {"neighbours": "11 Cu at a mean 2.51 Å", "Voronoi_volume_A3": 11.5}, "guest_to_neighbours_A": {"Cu": [2.41, 2.41, 2.45, 2.46, 2.48, 2.49, 2.5, 2.51, 2.51, 2.54, 2.67]}, "guest_Voronoi_volume_A3": 11.3, "largest_move_of_the_host_A": 0.04, "guest_Bader_charge_e": -0.1, "guest_Hirshfeld_moment_muB": 0.0, "segregation_energy_eV": 0.12}}], "lowest_form": {"segregation_energy_eV": {"r²SCAN": -0.37, "PBEsol": -0.35, "RPBE": -0.34}, "agreement": "The methods agree on the sign. In r²SCAN, PBEsol and RPBE the interface binds the guest. They span 0.03 eV, or 8% of the largest."}, "cohesion": {"method": "The cell is parted between its two materials by 13 Å of vacuum, with a dipole correction, and relaxed. The change in the work of separation is the guest's energy on the faces less that in its lowest form at the interface (Rice and Wang's measure), so a positive one strengthens it and a negative one embrittles it. This is ideal brittle parting, with no plasticity, and it matters only as far as the guest gathers there. r²SCAN relaxed 4 of the potential's forms on the faces. The two materials stay joined at the cell's second interface.", "lab_check": "This sort missed its lab check, of the sign of a guest's effect on adhesion. With the guest in the lowest form that counted on either face, r²SCAN (in some cases r²SCAN+rVV10) had the right sign in 12 of 13 cases where it lowers a measured adhesion, and in 6 of 11 where it raises one (3 of 11 before we found values on oxides' faces unsound, and stopped counting them). With the guest kept on the wire's face those were 9 of 13 and 9 of 11. Most of the measurements are loose, and a bare face can be far more reactive than a real one.", "doubts": ["Some of these results are doubtful; see the notes after them."], "with_the_guest_on_the_face_of_the_wire": {"form": "in place of Cu, 1.6 Å beneath the outermost plane of the face of Cu, though open to the vacuum", "r²SCAN": {"site_without_the_guest": {"neighbours": "9 Cu at a mean 2.51 Å"}, "guest_to_neighbours_A": {"Cu": [2.35, 2.44, 2.45, 2.45, 2.46, 2.49, 2.49, 2.55, 2.55]}, "largest_move_of_the_host_A": 0.11, "guest_Bader_charge_e": -0.1, "guest_Hirshfeld_moment_muB": 0.0, "change_in_work_function_eV": 0.03, "segregation_energy_eV": 0.26}, "PBEsol": {"guest_Hirshfeld_moment_muB": 0.0}, "RPBE": {"guest_Hirshfeld_moment_muB": 0.0}, "change_in_work_of_separation_eV_per_guest": {"r²SCAN": 0.63, "PBEsol": 0.62, "RPBE": 0.58}, "at_this_coverage": {"r²SCAN": {"J_m2": 0.12, "percent_of_the_clean_work": 8.4}}, "agreement": "The methods agree on the sign. In r²SCAN, PBEsol and RPBE it raises the work of separation of the interface. They span 0.05 eV, or 8% of the largest."}, "with_the_guest_on_the_face_of_the_other_material": {"form": "1.6 Å beyond the outermost plane of the face of TiN, with one Cu site left empty on the other face", "r²SCAN": {"site_without_the_guest": {"neighbours": "4 Cu at a mean 2.39 Å"}, "guest_to_neighbours_A": {"N": [1.79]}, "largest_move_of_the_host_A": 0.11, "guest_Bader_charge_e": -0.22, "guest_Hirshfeld_moment_muB": 0.47, "change_in_work_function_eV": 0.52, "segregation_energy_eV": 1.41}, "PBEsol": {"guest_Hirshfeld_moment_muB": 0.0}, "RPBE": {"guest_Hirshfeld_moment_muB": 0.15}, "change_in_work_of_separation_eV_per_guest": {"r²SCAN": 1.78, "PBEsol": 1.8, "RPBE": 1.57}, "at_this_coverage": {"r²SCAN": {"J_m2": 0.34, "percent_of_the_clean_work": 23.8}}, "agreement": "The methods agree on the sign. In r²SCAN, PBEsol and RPBE it raises the work of this parting, which isn't the easiest. They span 0.23 eV, or 13% of the largest."}, "notes_on_the_results": {"doubts": ["The site that is left empty held a loosely bound atom. The value with the guest on the TiN includes that gain, while those of guests that leave no site empty don't."]}}, "structure": {"about": "The lowest form at the interface, relaxed in r²SCAN, in Å, from the guest outwards. The interface is normal to z.", "cell": [[-7.585, 5.057, 0.0], [-5.057, -7.585, 0.0], [3.792, -2.528, 23.66]], "atoms": "Ni 0.00 0.00 0.00; N 0.01 0.31 1.84; Cu -0.90 2.07 -0.76; Cu 1.68 1.63 -0.71; Cu -1.64 -1.84 -0.11; Cu 0.42 0.43 -2.41; Cu 2.29 -1.10 -0.22; Ti 0.45 -1.87 1.80; Cu 0.34 -1.94 -1.90; Ti -2.11 -0.03 1.81; Cu -2.00 0.07 -1.93; Ti 2.12 0.76 1.84; Ti -0.35 2.43 1.80; N -1.66 -2.22 1.85; N 2.54 -1.37 1.81; N -2.53 1.99 1.80; Cu 2.97 0.26 -2.34; N 1.70 2.84 1.84; Cu -3.36 1.65 -0.61; Ti 0.01 0.30 3.88; Cu 0.43 2.94 -2.52; Cu -2.07 -2.33 -2.45; Cu 1.69 -3.55 -0.60; Cu -3.97 -0.79 -0.22; Cu -0.77 -3.98 -0.77; Cu 4.06 1.18 -0.20; N 0.44 -1.80 3.85; Cu -0.83 -0.95 -4.12; Cu -2.11 2.73 -2.66; Cu 2.90 -2.23 -2.39; N 0.88 -3.90 1.80; N -2.09 -0.10 3.85; Cu 1.73 4.07 -0.73; N 2.12 0.73 3.88; Cu -0.66 4.51 -0.20; Cu 1.65 -0.94 -4.16; N -0.40 2.42 3.87; N -4.19 -0.54 1.80; Cu -0.82 1.52 -4.27; N 4.22 1.16 1.80; Cu 2.96 2.74 -2.53; Ti -1.66 -2.20 3.90; Cu 1.69 1.56 -4.26; Ti 2.54 -1.36 3.89; Ti -1.30 -4.33 1.81; Ti 2.96 -3.48 1.82; N -0.82 4.52 1.80; Ti -3.76 -2.66 1.84; Cu -2.96 3.99 -0.90; Ti -2.50 2.01 3.91; Ti 4.65 -0.99 1.78; Ti 1.70 2.84 3.94; Cu -4.57 0.34 -2.40; Cu 0.45 -4.62 -2.67; Cu -3.31 -0.95 -4.16; Cu -0.84 -3.43 -4.29; Ti 0.85 -3.91 3.91; Cu -4.63 -2.15 -2.35; Cu -3.38 1.52 -4.26; Cu 1.72 -3.41 -4.27; Ti -4.20 -0.54 3.89; Ti 4.24 1.15 3.89; N -1.25 -4.33 3.88; N 2.97 -3.48 3.85; Cu -0.82 4.12 -4.28; N 0.02 0.32 6.01; N -3.78 -2.64 3.88; Ti -0.84 4.53 3.89; Cu 0.43 0.29 -6.03; Cu 1.29 -5.90 -0.90; N 4.65 -0.95 3.84; Cu 1.70 4.12 -4.26; Cu 4.21 1.56 -4.29; Ti 0.44 -1.80 5.99; Cu -2.10 5.37 -2.61; Ti -2.10 -0.10 5.99; Ti 1.28 -5.97 1.78; Cu -2.09 0.29 -6.02; Ti 2.12 0.74 6.01; Cu 0.43 -2.19 -6.02; Ti -0.40 2.42 6.01; N -1.67 -2.21 6.02; N 2.55 -1.37 6.01; Cu 0.43 2.83 -6.04; Cu 2.94 0.30 -6.04; Cu -2.09 -2.19 -6.03; N -2.51 2.00 6.02; Cu -3.43 4.08 -4.26; N 1.70 2.84 6.06; Cu -2.10 2.83 -6.02; N 0.85 -3.90 6.02; N 1.28 -6.01 3.84; Cu -5.82 -0.92 -4.26; Cu 2.96 2.85 -6.04; N -4.20 -0.53 6.01; N 4.23 1.16 6.01; Ti -1.26 -4.32 6.01; Ti 2.97 -3.48 5.98; Ti -3.78 -2.64 6.01; N -0.83 4.53 6.01; Cu -4.60 0.31 -6.05; Ti 4.66 -0.96 5.98; Cu 0.44 -4.73 -6.02; Cu -4.60 -2.20 -6.04; Cu -0.83 -0.95 -7.84; Cu -0.84 1.57 -7.82; Ti 0.01 0.27 8.06; Cu 1.69 -0.95 -7.84; Cu -4.64 2.85 -6.05; Cu 1.70 1.58 -7.82; N 0.44 -1.80 8.06; N -2.09 -0.10 8.06; Cu -2.10 5.37 -6.04; N 2.10 0.71 8.14; N -0.43 2.44 8.14; Ti -1.67 -2.17 8.06; Ti 1.27 -6.00 5.98; Ti 2.59 -1.38 8.06; Cu -3.35 -0.95 -7.84; Cu -0.82 -3.47 -7.82; Cu -3.35 1.58 -7.83; Ti 1.70 2.84 8.10; Cu -0.83 4.10 -7.81; Ti 0.86 -3.86 8.06; Cu 1.70 4.11 -7.82; Cu 4.22 1.58 -7.81; Ti 4.27 1.15 8.06; N 2.96 -3.48 8.02; N -1.23 -4.34 8.14; N -3.76 -2.61 8.14; N 4.64 -0.95 8.06; Cu -3.36 4.10 -7.82; Cu 0.43 0.32 -9.63; Cu -5.89 -0.95 -7.81; Cu -2.10 0.31 -9.63; Cu 0.44 -2.21 -9.63; Cu -5.89 1.58 -7.83; Ti 5.07 -3.10 8.06; Cu 0.44 2.83 -9.61; Cu 2.97 0.31 -9.61; Cu -2.09 -2.22 -9.63; N 1.29 -6.01 8.06; Cu -2.08 2.85 -9.60; Ti 3.34 -5.58 8.06; Cu 1.79 0.40 10.24; Cu 2.96 2.85 -9.61; Ti 6.72 -0.52 8.06; Cu -0.81 0.28 10.58; Cu -0.75 2.76 10.24; Cu -4.61 0.32 -9.62; Cu -0.84 -2.18 10.58; Cu 1.68 -2.21 10.50; Cu -4.63 -2.21 -9.60; Cu -3.45 -2.30 10.24; Cu -4.63 2.84 -9.62; Cu 1.70 2.84 10.68; Cu -2.09 5.37 -9.61; Cu -0.91 -4.66 10.24; Cu 4.27 0.33 10.58; Cu -0.83 -0.95 -11.41; Cu 4.23 -2.19 10.50; Cu -0.85 1.59 -11.43; Cu 1.71 -0.93 -11.44; Cu 1.72 1.55 -11.39; Cu 1.69 -4.77 10.50; Cu -3.37 -0.97 -11.43; Cu -3.32 1.60 -11.40; Cu -0.81 -3.49 -11.43; Cu -7.16 0.31 -9.60; Cu -0.80 4.11 -11.40; Cu 1.68 4.14 -11.39; Cu 4.25 -4.75 10.50; Cu 6.72 0.30 10.58; Cu -3.35 4.08 -11.40; Cu -5.89 -0.93 -11.40; Cu -5.92 1.56 -11.40; Cu -3.38 6.63 -11.40"}, "run_times": ["relaxations with the learned potential PET-MAD, which propose the guest's sites, 3 runs (108 to 177 atoms): 90 to 221 s each on 16 vCPUs (AMD EPYC, Intel Xeon).", "r²SCAN relaxation, 3 runs (108 atoms): 95 to 361 s each on 8 vCPUs (AMD EPYC).", "r²SCAN relaxation, in which at least one calculation stopped for want of memory: 332 s on 8 vCPUs (AMD EPYC).", "r²SCAN relaxation, 2 runs (109 to 177 atoms): 11 to 19 s each on one H200.", "r²SCAN single point, with a search for lower electronic states, in the DFT code, 2 runs (108 to 177 atoms): 36 to 73 s each on one H200.", "r²SCAN single point, with a search for lower electronic states, in the DFT code, 2 runs (108 to 177 atoms): 453 to 1,613 s each on 16 vCPUs (AMD EPYC).", "PBEsol stresses of the perfect crystal, for its lattice, in the DFT code (1 atoms): 4 s on 16 vCPUs (AMD EPYC).", "PBEsol single point, with a search for lower electronic states, in the DFT code (108 atoms): 582 s on 16 vCPUs (Intel Xeon).", "PBEsol single point, with a search for lower electronic states, in the DFT code, 3 runs (108 to 177 atoms): 22 to 48 s each on one H200.", "RPBE stresses of the perfect crystal, for its lattice, in the DFT code (1 atoms): 5 s on 16 vCPUs (AMD EPYC).", "RPBE single point, with a search for lower electronic states, in the DFT code (108 atoms): 741 s on 16 vCPUs (AMD EPYC).", "RPBE single point, with a search for lower electronic states, in the DFT code, 4 runs (108 to 177 atoms): 30 to 71 s each on one H100.", "r²SCAN relaxation (177 atoms): 422 s on 16 vCPUs (AMD EPYC).", "r²SCAN relaxation, in which at least one calculation stopped for want of memory, 8 runs: 875 to 1,780 s each on 16 vCPUs (Intel Xeon).", "r²SCAN relaxation, 14 runs (177 atoms): 14 to 69 s each on one H100.", "r²SCAN single point, with a search for lower electronic states, in the DFT code, 11 runs (177 atoms): 51 to 96 s each on one H100.", "PBEsol single point, with a search for lower electronic states, in the DFT code, 3 runs (177 atoms): 46 to 72 s each on one H100.", "RPBE single point, with a search for lower electronic states, in the DFT code, 2 runs (177 atoms): 39 to 46 s each on one H200."]}